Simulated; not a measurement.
{"formula": "K2Mn3V2O8(CO3)", "space_group": "P6_3/m", "property": "orbital make-up of the electronic states", "method": {"name": "r²SCAN+U (U = 1.7 eV on Mn and 1 eV on V), with Löwdin's projections of the states", "program": "our DFT code", "known_error": "In our tests on eleven compounds of Cr to Ni, VASP's U, which acts on other orbitals than our DFT code's, gave the d states 1 to 9 points more of the valence edge, in one made the lowest empty state another band's, and moved the d states' centre up by up to 0.4 eV and the anion's p down by up to 0.6 in the five where those were compared, while another choice of orbitals often changes a share by 10 to 60% of itself."}, "notes": ["Our DFT code projects the states on free atoms' orbitals, made orthogonal by Löwdin's method, and our own script averages over energy, so counts and shares are approximate.", "A shell's centre is the mean energy of the middle 80% of its filled states, over all its element's atoms, and its marks are the means around their 10% and 90% points. Its count includes its share of the bonds, so a formally empty shell has one too.", "What a shell has below the lowest energy that is counted, as in the 2s bands of N, O and F, is left out, so its count can be short.", "Energies are from the valence-band top, and states are counted down to −12 eV, or −17 for K 3p. A shell may have gaps between its marks, so its centre is a mean and needn't be a level. Weight in a distant band can pull a mark far out, and the centre too.", "The U lowers the filled states of the shell that it acts on and raises the empty ones, so these figures depend on its size.", "The shares of the highest filled and the lowest empty state are means over any states that are degenerate with them. Those within 0.3 eV can differ, since a flatter band nearby can outweigh that state.", "The rest of the states lies in shells that aren't named, such as most elements' outer s, or in no orbital, as between the atoms. Most metals' empty p shells aren't projected on, so their neighbours' counts and shares take in part of that weight.", "The remaining notes are on the crystal's structure and ground state.", "In our tests on oxides of divalent Mn or Ni, the gap in r²SCAN with a U was mostly too narrow, by up to 1.8 eV.", "r²SCAN+U can choose the wrong magnetic order, or give one to a crystal that really has none."], "caution": "The crystal's structure or ground state is in some doubt; see the notes after the results.", "values": {"filled_shells": {"K 3p": {"electrons_per_atom": 6.0, "centre_eV": -12.53, "lower_mark_eV": -12.6, "upper_mark_eV": -12.5}, "Mn 3d": {"electrons_per_atom": 5.1, "centre_eV": -2.49, "lower_mark_eV": -5.1, "upper_mark_eV": -0.4}, "V 3d": {"electrons_per_atom": 2.9, "centre_eV": -4.41, "lower_mark_eV": -5.5, "upper_mark_eV": -1.8}, "C 2p": {"electrons_per_atom": 1.4, "centre_eV": -6.84, "lower_mark_eV": -7.4, "upper_mark_eV": -6.2}, "O 2p": {"electrons_per_atom": 4.9, "centre_eV": -3.62, "lower_mark_eV": -6.2, "upper_mark_eV": -1.6}}, "shares_within_0.3_eV_of_the_valence_band_top_percent": {"Mn 3d": 50, "O 2p": 40, "V 3d": 6, "the rest": 5}, "shares_within_0.3_eV_of_the_conduction_band_bottom_percent": {"V 3d": 69, "O 2p": 21, "Mn 3d": 4, "the rest": 6}, "shares_of_the_highest_filled_state_percent": {"Mn 3d": 51, "O 2p": 43, "V 3d": 2, "the rest": 5}, "shares_of_the_lowest_empty_state_percent": {"V 3d": 71, "O 2p": 17, "Mn 3d": 4, "the rest": 8}}, "structure": {"cell": {"a": 5.187, "c": 22.362}, "sites": [["K", "4f", "1/3", "2/3", 0.6583], ["Mn", "2a", 0, 0, 0.25], ["Mn", "4f", "1/3", "2/3", 0.004], ["V", "4e", 0, 0, 0.08], ["C", "2c", "1/3", "2/3", 0.25], ["O", "4e", 0, 0, 0.1556], ["O", "6h", 0.0667, 0.4427, 0.25], ["O", "12i", 0.0101, 0.6893, 0.5548]], "relaxed_in": "r²SCAN+U (U = 1.7 eV on Mn and 1 eV on V)", "starting_structure": "a measured one from the Crystallography Open Database"}, "ground_state": {"method": "r²SCAN+U", "program": "our DFT code", "energy_above_hull_meV_per_atom": 0, "magnetic_order": "antiferromagnetic", "kind_of_order_is_decided_in_this_method": false}, "notes_on_the_results": {"notes": ["The highest energy at which K 3p holds most of the states is −12.45 eV, and the next band begins 3.15 eV above that.", "The remaining notes are on the crystal's structure and ground state.", "The magnetic order is undecided, since the lowest states are too close to rank with confidence.", "The gap depends on the order: in r²SCAN+U and on the same k-points, another state, with a net moment of 5.0 μB per formula unit, has a gap that is 0.06 eV narrower."]}, "run_times": {"this_property": ["Our DFT code, r²SCAN+U single point with density of states (38 atoms, 108 k-points, 507-point k-mesh for the density of states, spin-polarised): 5.5 min on 16 vCPUs (AMD EPYC)."]}}